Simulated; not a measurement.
{"formula": "MgHf2Zr3N6", "space_group": "C2/m", "property": "band gap", "method": {"name": "HSE06, without phonons or spin–orbit coupling", "program": "dft", "known_error": "In our tests HSE06 closed several narrow gaps, of up to 0.3 eV, and an optical one of 0.75 eV. A zero can also be false where the real crystal has a lower symmetry."}, "notes": ["The calculation keeps the crystal's symmetry, so it could miss a gap that needs orbitals or charges to order, or atoms to pair."], "structure": {"cell": {"a": 5.537, "b": 9.6, "c": 5.567, "beta": 109.4}, "sites": [["Mg", "2a", 0, 0, 0], ["Hf", "4g", 0, 0.3342, 0], ["Zr", "2d", 0, 0.5, 0.5], ["Zr", "4h", 0, 0.1623, 0.5], ["N", "4i", 0.2514, 0, 0.7628], ["N", "8j", 0.2473, 0.1663, 0.2439]], "relaxed_in": "r²SCAN", "starting_structure": "a calculated one from the Alexandria database"}, "values": {"band_gap_eV": 0.0}, "ground_state": {"method": "r²SCAN", "program": "dft", "energy_above_hull_meV_per_atom": 25, "band_gap_eV": 0.0, "band_gap_with_spin_orbit_eV": 0.0, "magnetic_order": "none"}, "run_times": {"this_property": ["HSE06 single point with band energies (12 atoms, 5×5×5 k-mesh, bands at 8 k-points): 28 s on 16 vCPUs (AMD EPYC)."]}}